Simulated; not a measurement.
{"formula": "Ta4AlGeC2", "space_group": "P-6m2", "property": "orbital make-up of the electronic states", "method": {"name": "r²SCAN, with Löwdin's projections of the states", "program": "our DFT code", "known_error": "In our tests on 61 crystals, our DFT code and VASP agreed within 0.05 eV on a centre and 1 point on a share nine times in ten, but another choice of orbitals often changes a share by 10 to 60% of itself, and typically moves a centre by 0.1 eV, or by 0.3 for an early metal's d and 0.7 for a metal's p."}, "notes": ["Our DFT code projects the states on free atoms' orbitals, made orthogonal by Löwdin's method, and our own script averages over energy, so counts and shares are approximate.", "A shell's centre is the mean energy of the middle 80% of its filled states, over all its element's atoms, and its marks are the means around their 10% and 90% points. Its count includes its share of the bonds, so a formally empty shell has one too.", "Energies are from the Fermi level, and states are counted down to −17 eV. A shell may have gaps between its marks, so its centre is a mean and needn't be a level. Weight in a distant band can pull a mark far out, and the centre too.", "Densities of states are of both spins, and are converged to about 5%, except beside narrow peaks and in dips. Those at the Fermi level are averaged over about 0.1 eV, so beside a steep edge they take in its tail.", "The rest of the states lies in shells that aren't named, such as most elements' outer s, or in no orbital, as between the atoms. Most metals' empty p shells aren't projected on, so their neighbours' counts and shares take in part of that weight.", "These states are calculated without spin–orbit coupling, which would split Ta 5d."], "values": {"filled_shells": {"Ta 5d": {"electrons_per_atom": 4.0, "centre_eV": -3.68, "lower_mark_eV": null, "upper_mark_eV": -0.7}, "Al 3p": {"electrons_per_atom": 2.2, "centre_eV": -3.39, "lower_mark_eV": -7.2, "upper_mark_eV": -1.6}, "Ge 4s": {"electrons_per_atom": 1.3, "centre_eV": -9.51, "lower_mark_eV": -11.5, "upper_mark_eV": -5.4}, "Ge 4p": {"electrons_per_atom": 2.8, "centre_eV": -3.87, "lower_mark_eV": -7.9, "upper_mark_eV": -1.2}, "C 2p": {"electrons_per_atom": 3.2, "centre_eV": -5.31, "lower_mark_eV": -7.1, "upper_mark_eV": -3.6}}, "states_at_the_fermi_level_per_eV_per_atom": 0.33, "mean_states_per_eV_per_atom_in_ranges_from_the_fermi_level": {"−1.5 to 0 eV": 0.33, "−0.3 to 0 eV": 0.38, "0 to 0.3 eV": 0.34, "0 to 1.5 eV": 0.46}, "shares_at_the_fermi_level_percent": {"Ta 5d": 72, "Ge 4p": 12, "C 2p": 6, "Al 3p": 4, "Ge 4s": 1, "the rest": 4}, "states_at_the_fermi_level_per_eV_per_atom_of_its_element": {"Ta 5d": 0.47, "Al 3p": 0.1, "Ge 4s": 0.034, "Ge 4p": 0.32, "C 2p": 0.079}}, "structure": {"cell": {"a": 3.157, "c": 13.175}, "sites": [["Ta", "2g", 0, 0, 0.3494], ["Ta", "2h", "1/3", "2/3", 0.166], ["Al", "1a", 0, 0, 0], ["Ge", "1d", "1/3", "2/3", 0.5], ["C", "2i", "2/3", "1/3", 0.2574]], "relaxed_in": "r²SCAN", "starting_structure": "a calculated one from the Open Quantum Materials Database"}, "ground_state": {"method": "r²SCAN", "program": "our DFT code", "energy_above_hull_meV_per_atom": 37, "magnetic_order": "none"}, "notes_on_the_results": {"notes": ["Part of Ta 5d lies far down, among the s bands, which pull its lower mark down to −8.8 eV, so that isn't given as a value.", "Within 1.5 eV of the Fermi level the density of states, per eV and atom and averaged over about 0.1 eV, is highest (0.65) at +1.15 eV. Within 1.5 eV of the Fermi level it is lowest (0.21) at −0.95 eV."]}, "run_times": {"this_property": ["Our DFT code, r²SCAN single point with density of states (8 atoms, 507 k-points, 2,880-point k-mesh for the density of states): 43 s on 4 vCPUs (AMD EPYC)."]}}